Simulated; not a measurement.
{"formula": "CeN", "space_group": "Fm-3m", "property": "the band gap in the modified Becke–Johnson potential, a semilocal stand-in for a hybrid", "method": {"name": "the mBJ potential, starting from the crystal as relaxed in r²SCAN", "program": "VASP 6.6.1", "in_general": "Tran and Blaha's potential (2009) is made for gaps. It is self-consistent on the ground state's structure and magnetic order, without spin–orbit coupling. In our tests against measured gaps, it erred by 0.2 eV without bias for 29 common s–p semiconductors, where r²SCAN was 0.55 too low. mBJ averaged 0.7 too low for wide-gap insulators, 0.4 for empty d shells and 1.3 for copper(I). Open d shells can be far off. VASP gives the potential and its levels, and our own scripts find the band edges."}, "values": {"band_gap_in_mBJ_in_eV": null, "excess_of_the_least_direct_gap_over_the_band_gap_in_mBJ_in_eV": null}, "structure": {"cell": {"a": 5.08}, "sites": [["Ce", "4a", 0, 0, 0], ["N", "4b", 0.5, 0.5, 0.5]], "relaxed_in": "r²SCAN", "starting_structure": "a measured one from the Crystallography Open Database"}, "notes_on_the_results": {"notes": ["Band gap in mBJ, by VASP, on the structure and in the magnetic order that r²SCAN gave: not settled, since the run in r²SCAN from which it starts did not keep the ground state's moments."]}, "run_times": {"this_calculation": ["VASP, r²SCAN starting ground state, with its SCF unconverged (2 atoms, 9×9×9 k-mesh, spin-polarised): 98 s on 16 vCPUs (AMD EPYC)."]}}